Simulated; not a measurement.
{"formula": "BaAgSeF", "space_group": "P4/nmm", "property": "electronic permittivity and Born charges", "method": {"name": "HSE06 perturbation theory, with the ions held, on the structure from r²SCAN", "program": "dft", "known_error": "In our tests of HSE06 on 19 crystals without moments, the electronic permittivity was typically 2% from the measured one, and at worst 35% too low."}, "notes": ["The indices and the reflectance, at normal incidence, hold well below the gap and above the vibrations, and the polarisability is by Clausius and Mossotti's relation. A single permittivity is a mean over directions, and the single index and the reflectance follow from the mean electronic permittivity. The principal indices are listed lowest first, and the birefringence is their spread.", "Tensors have x along a and y in the plane of a and b, and a Born tensor is that of the atom at its site's listed position, with a row for each direction of the field.", "The structure's stability wasn't tested in HSE06.", "The remaining notes are on the crystal's structure and ground state.", "r²SCAN puts Cu's and Ag's filled d levels too high, so such a compound's gap is typically 0.6 to 1.1 eV too narrow, and can close."], "structure": {"origin_choice": 2, "cell": {"a": 4.354, "c": 9.489}, "sites": [["Ag", "2a", 0.75, 0.25, 0], ["Ba", "2c", 0.25, 0.25, 0.3411], ["Se", "2c", 0.25, 0.25, 0.8185], ["F", "2b", 0.75, 0.25, 0.5]], "relaxed_in": "r²SCAN", "starting_structure": "a calculated one from the Materials Project"}, "values": {"electronic_permittivity": 4.91, "refractive_index": 2.21, "principal_refractive_indices": [2.038, 2.298, 2.298], "birefringence": 0.26, "reflectance_below_the_gap": 0.143, "electronic_polarisability_Å3_per_formula_unit": 12.1, "electronic_permittivity_tensor": [[5.28, 0, 0], [0, 5.28, 0], [0, 0, 4.15]], "born_charges_e": [{"site": "Ag", "mean": 1.0, "tensor": [[1.22, 0, 0], [0, 1.22, 0], [0, 0, 0.57]]}, {"site": "Ba", "mean": 2.98, "tensor": [[2.79, 0, 0], [0, 2.79, 0], [0, 0, 3.35]]}, {"site": "Se", "mean": -2.22, "tensor": [[-2.55, 0, 0], [0, -2.55, 0], [0, 0, -1.57]]}, {"site": "F", "mean": -1.76, "tensor": [[-1.46, 0, 0], [0, -1.46, 0], [0, 0, -2.35]]}]}, "ground_state": {"method": "r²SCAN", "program": "dft", "energy_above_hull_meV_per_atom": 0, "magnetic_order": "none"}, "run_times": {"this_property": ["HSE06 single point (8 atoms, 32 k-points): 30 s on 16 vCPUs (AMD EPYC).", "HSE06 DFPT permittivity and Born charges with their ground state (8 atoms, 32 k-points, 128-point k-mesh for the field's response in a reduced basis, 18-point k-mesh for the exact exchange in that response): 14 min on 16 vCPUs (Intel Xeon).", "Together these used 4.0 vCPU-hours."]}}